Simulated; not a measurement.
{"formula": "TaNbAuC", "space_group": "R3m", "property": "plasma frequency and Fermi velocity", "method": {"name": "r²SCAN", "program": "The DFT code and BoltzTraP2 26.3.1", "known_error": "In our tests on 28 metals, its plasma frequencies missed the measured ones by 13% in the median and were mostly too high, most of all in the magnets Fe and FeSn, at 1.7 and 2.6 times the measured."}, "notes": ["BoltzTraP2 interpolated the bands from 391 irreducible k-points. The sums over the Fermi surface are at 300 K, without spin–orbit coupling. The plasma frequency is Drude's, unscreened. All electrons are taken to have one mean free path λ, which isn't calculated. Correlations that make electrons heavier are left out."], "values": {"plasma_frequency_eV": 4.95, "rms_fermi_velocity_1e5_m_per_s": 4.66, "resistivity_times_mean_free_path_1e-16_ohm_m2": 9.8, "lowest_plasma_frequency_eV": 4.49, "highest_plasma_frequency_eV": 5.16, "resistivity_times_mean_free_path_along_best_axis_1e-16_ohm_m2": 8.88, "resistivity_times_mean_free_path_along_worst_axis_1e-16_ohm_m2": 12.4}, "structure": {"cell": {"a": 3.139, "c": 20.864}, "sites": [["Ta", "3a", 0, 0, 0], ["Nb", "3a", 0, 0, 0.2178], ["Au", "3a", 0, 0, 0.4401], ["C", "3a", 0, 0, 0.6103]], "relaxed_in": "r²SCAN", "starting_structure": "a calculated one from the Alexandria database"}, "ground_state": {"method": "r²SCAN", "program": "dft", "energy_above_hull_meV_per_atom": 44, "magnetic_order": "none"}, "notes_on_the_results": {"notes": ["The plasma frequency is 5.16 eV in the ab plane and 4.49 along c, with a root mean square of 4.95. On their own k-mesh, these sums have 0.64 states per eV and atom at the Fermi level.", "The resistivity times λ is 8.88 × 10⁻¹⁶ Ω m² in the ab plane and 12.4 along c, with a harmonic mean of 9.80."]}, "run_times": {"this_property": ["r²SCAN single point with band energies, 3 runs (4 atoms, 800 k-points): from 11 s (bands at 144 k-points) to 17 s (bands at 391 k-points) on 4 vCPUs (AMD EPYC), summing to 44 s.", "BoltzTraP2, band interpolation and Boltzmann transport, 2 runs (4 atoms, 3 bands): 5 s (144 irreducible k-points) and 5 s (391 irreducible k-points) on 4 vCPUs (Intel Xeon).", "Together these used 3.6 vCPU-minutes."]}}